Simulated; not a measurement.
{"formula": "Li3Nd2SmTe6", "space_group": "C2/m", "property": "effective masses", "method": {"name": "r²SCAN+rVV10 without spin–orbit coupling or phonons, as the bare bands' conductivity masses, averaged over each edge's carriers at 300 K", "program": "Our DFT code and BoltzTraP2 26.3.1", "known_error": "We have no test with 4f electrons in the core, and in our tests against HSE06 with spin–orbit coupling, r²SCAN's mean masses were 8% off for the electrons of 12 semiconductors and 13% off for the holes of nine, which were mostly too light."}, "notes": ["A carrier's mass is the harmonic mean over directions.", "The distance to the next band is the least at one k-point, among the states within 0.1 eV of the edge.", "Spin–orbit coupling on its heavy atoms can change the masses markedly.", "Real 4f levels, which are left out, can lie within the gap, and then take the place of a band edge.", "Coordinates of k are in the reciprocal axes of the conventional cell.", "The remaining notes are on the crystal's structure and ground state.", "Nd and Sm are calculated as trivalent, with their 4f electrons held in the core, so those moments and levels are left out. Their PAW files are pslibrary's, regenerated with an added f projector that was set by agreement with VASP.", "Sm's empty 4f level may really lie below the conduction band, and narrow the gap.", "Without spin–orbit coupling, a narrow gap in r²SCAN+rVV10 of a compound of Sb, Te, Hg or Tl can be too wide as well as too narrow.", "With spin–orbit coupling a gap in r²SCAN+rVV10 is usually too narrow, so it needn't be nearer the real one than the gap without.", "The ground state's values with spin–orbit coupling are our DFT code's without it, plus the changes that VASP finds in r²SCAN, since our DFT code can't add it with our PAW files that hold 4f electrons in the core."], "caution": "The crystal's structure or ground state is in some doubt; see the notes after the results.", "values": {"electron_mass_mₑ": 0.38, "electron_masses_by_direction_mₑ": {"along a": 0.36, "along b": 0.36, "normal to the ab plane": 0.44}, "electron_density_of_states_mass_mₑ": 1.0, "effective_density_of_conduction_states_at_300_K_per_cm3": 2.6e+19, "conduction_bottom_at": "zone-boundary point k = (0, 1, 0)", "distance_to_the_next_conduction_band_eV": 0.39, "hole_mass_mₑ": 0.52, "hole_masses_by_direction_mₑ": {"normal to the ab plane": 0.23, "along b": 1.3, "along a": 1.4}, "hole_density_of_states_mass_mₑ": 0.95, "effective_density_of_valence_states_at_300_K_per_cm3": 2.3e+19, "valence_top_at": "Γ", "distance_to_the_next_valence_band_eV": 0.08}, "structure": {"cell": {"a": 7.661, "b": 13.268, "c": 7.5, "beta": 109.85}, "sites": [["Li", "2a", 0, 0, 0], ["Li", "4g", 0, 0.3334, 0], ["Nd", "4h", 0, 0.1667, 0.5], ["Sm", "2d", 0, 0.5, 0.5], ["Te", "4i", 0.2565, 0, 0.7607], ["Te", "8j", 0.2479, 0.1651, 0.2387]], "relaxed_in": "r²SCAN+rVV10", "starting_structure": "a calculated one from the Alexandria database"}, "ground_state": {"method": "r²SCAN+rVV10", "program": "our DFT code", "energy_above_hull_meV_per_atom": 3, "magnetic_order_without_4f_moments": "none"}, "notes_on_the_results": {"notes": ["The remaining notes are on the crystal's structure and ground state.", "The ground state's band edges weren't searched for again with spin–orbit coupling, so its gap with that may be too wide."]}, "run_times": {"this_property": ["Our DFT code, r²SCAN+rVV10 single point with band energies, 6 runs (12 atoms, 3×3×3 k-mesh): from 5 s (bands at 55 k-points) to 32 s (bands at 320 k-points) on 16 vCPUs, summing to 2.2 min.", "BoltzTraP2, band interpolation and Boltzmann transport (12 atoms, 5 bands, 654 irreducible k-points): 26 s on 4 vCPUs (AMD EPYC).", "Together these used 37 vCPU-minutes."]}}